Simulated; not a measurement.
{"formula": "CdGeP2", "space_group": "I-42d", "property": "vacancy", "of": {"defect": "Cd vacancy", "charge": 0}, "method": {"name": "r²SCAN supercell, relaxed in a fixed cell", "program": "dft", "known_error": "In 25 pure metals the vacancy's energy was 0.3 eV from the measured one on average and up to 1.1 eV off, and five vacancies other than O's in compounds with a gap were 0.2 to 1.1 eV too low; no alloy or metallic compound was checked, and of magnetic compounds only two oxides, whose O vacancies were 0.3 and 0.9 eV too high."}, "notes": ["It is in a supercell of 64 atoms that repeats every 11.5 Å.", "In the compound the chemical potential of Cd is at most its element's, and wherever it is lower, the vacancy costs less by as much.", "This functional tends to spread holes that may really be localised, with a distortion and a deep level, and no starting structure was made to localise a single one.", "Only the neutral defect was calculated, though in a crystal with a gap a charged one may cost less.", "The remaining notes are on the crystal's structure and ground state.", "The gap in r²SCAN is typically 20 to 30% too narrow, by our tests."], "caution": "Some of these results are doubtful; see the notes after them.", "structure": {"cell": {"a": 5.762, "c": 10.826}, "sites": [["Cd", "4a", 0, 0, 0], ["Ge", "4b", 0, 0, 0.5], ["P", "8d", 0.2836, 0.25, 0.125]], "relaxed_in": "r²SCAN", "starting_structure": "a measured one from the Crystallography Open Database"}, "values": {"formation_energy_with_its_atom_put_in_its_element_eV": 2.78, "the_same_with_no_atom_moved_eV": 3.33, "element_as": "hcp Cd (space group P6_3/mmc)", "change_of_net_moment_muB": null}, "ground_state": {"method": "r²SCAN", "program": "dft", "energy_above_hull_meV_per_atom": 0, "magnetic_order": "none"}, "notes_on_the_results": {"notes": ["Relaxing moves the nearest atoms: 4 P by 0.25 Å inwards.", "It has no moment. A state with 1.5 μB lies 0.03 eV lower in this cell. It was set aside, since it lies higher once each has its estimated correction for band filling. That estimate is rough for such a vacancy, so its moment is unsure. The crystal's gap in r²SCAN is 1.25 eV, and the vacancy leaves 2.0 holes in the valence band or near it. Electrons or holes crowd the band of so small a cell, and an estimate of that, 0.35 eV, has been taken off the energy. Even so, the vacancy's energy can lie 0.5 eV from a lone one's.", "A learned potential (PET-OMat) gave DFT its first guess, and found no other low minimum by pushing the atoms around this vacancy. Two further starting structures for DFT had a new bond between two of the vacancy's anions. Those gave no clearly lower form. Also relaxed: the same site from a starting structure with bonded anions, 0.70 eV higher (its largest move is P's 1.26 Å and its shortest new contact is P–P at 2.29 Å)."]}, "run_times": {"this_property": ["The learned potential PET-OMat, relaxations of a supercell with a vacancy (63 atoms, 1 defect position): 26 s on 16 vCPUs (AMD EPYC).", "r²SCAN relaxation in a fixed cell, 6 runs (9 k-points): from 32 s (64 atoms, 4 steps) to 92 s (63 atoms, 9 steps) on 16 vCPUs (AMD EPYC), summing to 6.5 min.", "r²SCAN single point, 8 runs (63 atoms): from 19 s (9 k-points) to 92 s (9 k-points, spin-polarised) on 16 vCPUs, summing to 7.2 min.", "r²SCAN single point, 2 runs (8 atoms): 5 s (72 k-points) and 10 s (128 k-points) on 4 vCPUs (AMD EPYC).", "Together these used 3.8 vCPU-hours.", "Its runs, timed or not, include those on the perfect crystal, but not any shared ones behind its element's energy."]}}